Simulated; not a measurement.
{"material": "amorphous SiO₂/largely crystalline HfO₂ with an oxide layer of 50% Ce and 50% Mg", "family": "dipole layers between amorphous silica and largely crystalline hafnia", "design": {"dopant": "Ce", "codopant": "Mg", "share": 50}, "added_cations_1e14_per_cm2": {"Ce": 3.63, "Mg": 3.63}, "method": "Learned potentials made this structure. NEP89 quenched the two films, and PET-MAD relaxed them, and then, with every mass set to 25 u, melted the middle of the stack at 5000 K, held it at 3200 K for 4.5 ps, cooled it to 1400 K in 9 ps and then to 100 K, and relaxed it. r²SCAN at 500 eV (PAW, Γ point, dipole correction) then relaxed it for up to 12 steps, towards 0.12 eV/Å. Atoms tagged 0 stayed where the potentials put them, and those tagged 2 moved as one body. The undoped stacks' and crystalline oxides' values were calculated beforehand in the DFT code, with the same PAW files. A threshold shift is the vacuum step of a blank, which is the same stack with a layer of HfO₂, less this stack's.", "check_against_measurements": "This method missed its check: for six elements, differences between mean shifts were 0.32 V off, where 0.25 was allowed and predicting no change gives 0.44. That supports a large change's direction, and not its size. The other quantities are unchecked. No measured shift was compared for Ce.", "limits": "There is no silicon channel, gate metal or fixed charge, and the layer was put at the interface by hand. The potentials have no explicit long-range electrostatics. PET-MAD's energies favour large dipoles more than r²SCAN's do, so it probably exaggerates differences between layers. The slab's free faces can set its gap. The melt's height is fixed by an assumed volume for each oxide, which the added thickness mostly repeats.", "note": "This is one small glass. Its step scatters from glass to glass by 0.6 to 1.2 V, depending on the layer, so only the mean of many is a prediction. A state's shares are as the DFT code divides it among the atoms, and another division would give other shares.", "zero_of_the_shifts": "The blank only adds HfO₂ to HfO₂, which should shift nothing, yet its vacuum step lies 0.26 ± 0.05 V from that of the stack with no layer, for an unknown cause. So the zero of these shifts is unsure by about that much, and those from the blank were mostly more negative than the measured ones.", "threshold_shift_of_all_cells_V": {"mean": -0.422, "standard_error": 0.064, "cells": 125, "mean_from_the_stack_with_no_layer": -0.147}, "r2SCAN": {"vacuum_step_hafnia_less_silica_eV": -2.135, "slab_gap_eV": 0.572, "highest_filled_state_shares": {"O": 0.94, "Si": 0.04, "Hf": 0.0, "Ce": 0.0, "Mg": 0.02}, "lowest_empty_state_shares": {"O": 0.04, "Si": 0.0, "Hf": 0.0, "Ce": 0.96, "Mg": 0.0}, "threshold_shift_V": 0.635, "largest_force_left_eV_per_angstrom": 0.571, "dopants": {"Ce": {"effective_coordination_number": 5.52, "oxygen_bond_angstrom": 2.283, "share_of_its_oxygens_on_Si": 0.45, "share_of_its_oxygens_on_Hf": 0.6}, "Mg": {"effective_coordination_number": 3.89, "oxygen_bond_angstrom": 1.999, "share_of_its_oxygens_on_Si": 0.6, "share_of_its_oxygens_on_Hf": 0.53}}, "Si_O_Si_bridges": 40, "oxygens_on_one_Si": 17, "O_O_bonds": 0}, "structure_from_the_learned_potentials": {"cell_angstrom": [10.5, 10.5, 29.0], "elements": "O Si O O O O Si O O O Si O O O Si O O Si O Si O Si O O O Si O Si Si O Si Si O O O O Si O O O O O Si O O O O O Si Si Si Si O O O O O O O O Si O O Si Si Si O O Si O Si O O Hf O Hf Hf Hf Hf O Hf O Hf Hf O O Hf O Hf O Hf O Hf O O Hf O O O Hf O Hf O O O O O O O O O O Hf O O O O O O O O O O O Hf Hf Hf O Hf O O Hf O O O O Hf O Hf O Hf O O O Ce Ce Ce O O O O O Ce Mg Mg O O O O Mg Mg O O O", "tags": "01010000100110100100010101110100001000111101111011010101101111101001001111221122122112121211222211111221222112212122211112221221111212111222212111111111111111111111", "positions_angstrom": [[2.121, 7.28, 5.384], [6.674, 9.28, 9.905], [10.264, 1.556, 8.12], [1.562, 10.191, 14.054], [2.691, 8.242, 7.874], [8.355, 8.876, 6.939], [4.831, 10.38, 6.268], [0.05, 10.174, 6.159], [5.886, 2.24, 11.063], [6.27, 8.581, 8.507], [0.687, 0.964, 6.896], [1.23, 0.379, 11.656], [1.528, 2.461, 9.953], [10.127, 7.461, 5.756], [1.545, 9.514, 12.56], [0.096, 8.623, 8.171], [5.405, 4.219, 6.534], [4.982, 5.565, 10.35], [1.073, 3.748, 7.724], [0.381, 2.865, 8.879], [3.674, 9.359, 5.69], [7.975, 0.218, 13.628], [3.021, 3.514, 5.861], [7.248, 8.127, 10.964], [0.8, 4.905, 5.401], [3.96, 4.1, 14.754], [3.954, 4.414, 13.103], [2.524, 0.129, 16.425], [0.868, 6.426, 5.968], [7.798, 0.924, 12.198], [1.425, 3.586, 6.149], [3.498, 0.993, 8.491], [4.831, 1.484, 5.794], [4.603, 10.494, 7.861], [7.546, 0.176, 9.706], [6.742, 6.724, 6.777], [9.913, 8.779, 6.709], [4.023, 2.496, 8.093], [3.365, 0.737, 10.075], [3.203, 7.078, 13.708], [7.196, 6.664, 13.208], [0.564, 7.056, 15.121], [6.857, 8.356, 7.021], [3.821, 4.439, 10.61], [2.981, 8.998, 12.028], [9.782, 3.611, 9.72], [9.116, 5.602, 11.815], [1.055, 6.288, 7.587], [3.972, 7.791, 12.462], [7.585, 5.388, 12.235], [1.317, 7.613, 8.477], [6.911, 8.146, 12.568], [0.813, 2.128, 5.746], [4.132, 0.135, 16.147], [2.126, 0.716, 7.638], [1.726, 1.438, 16.038], [2.66, 2.49, 12.154], [6.137, 9.443, 6.025], [6.375, 5.186, 11.143], [1.338, 7.286, 10.022], [2.22, 1.44, 10.943], [9.413, 0.456, 14.358], [2.978, 4.974, 17.844], [5.452, 5.758, 7.148], [6.699, 0.906, 10.964], [3.242, 7.932, 6.356], [4.287, 6.706, 6.541], [5.67, 10.068, 10.954], [4.372, 2.923, 6.55], [5.309, 5.519, 8.754], [2.857, 4.166, 11.884], [4.404, 6.897, 11.135], [4.514, 10.166, 19.901], [8.647, 3.628, 14.812], [2.675, 3.279, 21.594], [4.426, 4.693, 22.08], [7.593, 3.814, 17.797], [5.809, 1.484, 16.057], [4.425, 9.94, 22.094], [6.18, 5.805, 21.8], [6.42, 6.47, 19.704], [9.674, 3.276, 21.598], [0.925, 4.691, 22.08], [2.47, 6.18, 19.413], [2.685, 0.109, 18.098], [2.675, 0.553, 21.798], [9.841, 5.903, 19.351], [4.424, 8.567, 23.566], [1.115, 9.034, 18.608], [7.921, 3.318, 23.553], [4.519, 9.299, 17.994], [2.446, 4.074, 15.323], [9.676, 2.025, 23.182], [2.674, 8.527, 21.61], [4.422, 3.321, 23.551], [0.926, 9.939, 22.094], [9.589, 4.309, 18.058], [6.264, 5.422, 17.994], [1.596, 2.647, 18.595], [1.079, 4.048, 17.282], [0.749, 7.453, 19.749], [7.927, 4.691, 22.084], [0.925, 6.125, 23.611], [4.705, 5.37, 15.425], [4.426, 0.882, 23.61], [6.172, 3.281, 21.596], [6.173, 8.528, 21.61], [7.811, 8.31, 16.261], [7.52, 2.434, 19.151], [0.926, 0.881, 23.612], [0.928, 3.32, 23.551], [4.531, 7.939, 16.314], [2.676, 7.272, 23.19], [4.4, 2.278, 19.548], [7.931, 6.125, 23.614], [9.675, 0.548, 21.803], [6.177, 0.554, 21.8], [0.843, 6.084, 17.702], [9.881, 9.344, 17.632], [6.226, 0.16, 17.754], [1.094, 10.404, 20.002], [9.677, 5.803, 21.796], [9.673, 8.525, 21.609], [4.425, 6.126, 23.61], [6.182, 1.154, 19.676], [7.924, 9.939, 22.096], [6.176, 2.029, 23.181], [8.356, 7.376, 19.132], [2.584, 1.448, 19.722], [7.675, 10.179, 19.92], [6.031, 8.078, 18.503], [2.676, 2.03, 23.18], [4.478, 5.544, 19.966], [2.674, 5.805, 21.795], [0.995, 4.887, 20.019], [10.449, 3.411, 15.668], [7.962, 9.116, 18.232], [7.926, 0.88, 23.616], [9.677, 7.271, 23.19], [0.926, 8.566, 23.566], [6.177, 7.274, 23.191], [7.903, 5.072, 19.963], [7.921, 8.565, 23.567], [5.626, 3.001, 17.295], [0.896, 1.947, 14.134], [2.708, 6.829, 15.811], [10.169, 8.791, 15.058], [7.768, 2.467, 16.122], [7.352, 4.083, 13.213], [1.429, 4.869, 11.937], [0.381, 8.408, 12.656], [6.723, 0.588, 14.546], [6.417, 6.754, 15.988], [10.155, 3.971, 11.494], [0.422, 6.729, 11.563], [9.88, 2.989, 13.179], [7.947, 5.135, 15.887], [7.962, 9.084, 13.383], [5.385, 8.395, 13.045], [5.645, 3.189, 12.674], [4.56, 4.053, 18.506], [4.868, 2.736, 14.644], [1.771, 9.155, 16.396], [3.001, 7.954, 18.506]]}, "structure_after_r2SCAN": {"cell_angstrom": [10.5, 10.5, 29.0], "elements": "O Si O O O O Si O O O Si O O O Si O O Si O Si O Si O O O Si O Si Si O Si Si O O O O Si O O O O O Si O O O O O Si Si Si Si O O O O O O O O Si O O Si Si Si O O Si O Si O O Hf O Hf Hf Hf Hf O Hf O Hf Hf O O Hf O Hf O Hf O Hf O O Hf O O O Hf O Hf O O O O O O O O O O Hf O O O O O O O O O O O Hf Hf Hf O Hf O O Hf O O O O Hf O Hf O Hf O O O Ce Ce Ce O O O O O Ce Mg Mg O O O O Mg Mg O O O", "tags": "01010000100110100100010101110100001000111101111011010101101111101001001111221122122112121211222211111221222112212122211112221221111212111222212111111111111111111111", "positions_angstrom": [[2.121, 7.28, 5.384], [6.881, 9.292, 9.818], [10.264, 1.556, 8.12], [2.269, 10.191, 14.098], [2.691, 8.242, 7.874], [8.355, 8.876, 6.939], [4.831, 10.38, 6.268], [0.05, 10.174, 6.159], [6.56, 2.306, 10.976], [6.27, 8.581, 8.507], [0.687, 0.964, 6.896], [1.451, 0.385, 11.825], [1.458, 2.438, 10.06], [10.127, 7.461, 5.756], [1.925, 9.509, 12.631], [0.096, 8.623, 8.171], [5.405, 4.219, 6.534], [5.211, 5.496, 10.345], [1.073, 3.748, 7.724], [0.381, 2.865, 8.879], [3.674, 9.359, 5.69], [8.481, 0.262, 13.284], [3.021, 3.514, 5.861], [7.455, 8.122, 10.865], [0.8, 4.905, 5.401], [4.297, 3.971, 14.671], [4.29, 4.319, 13.058], [2.944, -0.095, 15.946], [0.868, 6.426, 5.968], [8.561, 0.746, 11.758], [1.425, 3.586, 6.149], [3.498, 0.993, 8.491], [4.831, 1.484, 5.794], [4.603, 10.494, 7.861], [7.811, 0.095, 9.396], [6.742, 6.724, 6.777], [9.913, 8.779, 6.709], [4.023, 2.496, 8.093], [3.411, 0.743, 10.074], [3.467, 7.0, 13.659], [7.428, 6.688, 13.128], [0.829, 6.892, 14.984], [6.857, 8.356, 7.021], [4.087, 4.332, 10.599], [3.239, 8.92, 11.92], [9.798, 3.65, 9.705], [9.398, 5.575, 11.892], [1.055, 6.288, 7.587], [4.222, 7.728, 12.412], [7.825, 5.377, 12.178], [1.317, 7.613, 8.477], [7.127, 8.176, 12.464], [0.813, 2.128, 5.746], [4.601, -0.044, 15.792], [2.126, 0.716, 7.638], [2.178, 1.328, 15.906], [2.862, 2.488, 12.134], [6.137, 9.443, 6.025], [6.678, 5.242, 11.029], [1.368, 7.297, 10.026], [2.308, 1.456, 10.965], [9.872, 0.314, 14.148], [3.439, 4.763, 17.689], [5.452, 5.758, 7.148], [7.264, 0.928, 10.734], [3.242, 7.932, 6.356], [4.287, 6.706, 6.541], [6.104, 10.205, 10.959], [4.372, 2.923, 6.55], [5.309, 5.519, 8.754], [3.144, 4.146, 11.884], [4.602, 6.801, 11.132], [4.971, 10.006, 19.61], [9.004, 3.533, 14.63], [3.199, 3.042, 21.323], [4.95, 4.456, 21.809], [8.108, 3.665, 17.649], [6.294, 1.361, 15.814], [4.949, 9.703, 21.822], [6.704, 5.568, 21.529], [6.917, 6.305, 19.474], [10.198, 3.038, 21.327], [1.449, 4.454, 21.809], [3.002, 6.015, 19.234], [3.183, -0.132, 17.722], [3.199, 0.316, 21.526], [10.337, 5.748, 19.156], [4.948, 8.33, 23.294], [1.622, 8.842, 18.318], [8.446, 3.081, 23.282], [4.985, 9.138, 17.646], [2.775, 3.975, 15.229], [10.2, 1.788, 22.911], [3.199, 8.29, 21.339], [4.946, 3.084, 23.28], [1.45, 9.702, 21.822], [10.103, 4.155, 17.876], [6.711, 5.221, 17.796], [2.127, 2.391, 18.409], [1.556, 3.807, 17.166], [1.258, 7.271, 19.486], [8.451, 4.454, 21.812], [1.449, 5.888, 23.34], [5.056, 5.203, 15.374], [4.95, 0.645, 23.339], [6.697, 3.044, 21.325], [6.697, 8.291, 21.339], [8.275, 8.205, 16.0], [8.041, 2.221, 18.927], [1.45, 0.644, 23.341], [1.452, 3.082, 23.28], [5.031, 7.784, 16.058], [3.2, 7.035, 22.918], [4.934, 2.106, 19.302], [8.455, 5.888, 23.343], [10.199, 0.311, 21.531], [6.702, 0.316, 21.529], [1.365, 5.94, 17.4], [10.338, 9.144, 17.409], [6.702, -0.018, 17.453], [1.635, 10.166, 19.731], [10.201, 5.566, 21.525], [10.198, 8.288, 21.338], [4.95, 5.889, 23.338], [6.674, 0.972, 19.429], [8.448, 9.702, 21.824], [6.7, 1.792, 22.91], [8.832, 7.181, 18.859], [3.17, 1.14, 19.431], [8.168, 9.984, 19.66], [6.499, 7.898, 18.246], [3.2, 1.792, 22.908], [4.989, 5.372, 19.74], [3.198, 5.568, 21.524], [1.51, 4.703, 19.728], [10.827, 3.268, 15.521], [8.414, 8.923, 17.99], [8.45, 0.643, 23.344], [10.201, 7.034, 22.918], [1.45, 8.329, 23.294], [6.701, 7.037, 22.92], [8.404, 4.882, 19.697], [8.445, 8.328, 23.296], [6.112, 2.811, 17.068], [1.266, 1.901, 14.067], [2.959, 6.635, 15.745], [10.39, 8.62, 15.013], [8.273, 2.332, 15.988], [7.586, 4.092, 13.184], [1.728, 4.878, 11.959], [0.722, 8.451, 12.778], [7.24, 1.086, 13.969], [6.787, 6.56, 15.797], [10.456, 3.959, 11.414], [0.666, 6.726, 11.652], [10.203, 2.889, 13.056], [8.4, 5.042, 15.764], [8.145, 9.14, 13.295], [5.604, 8.405, 12.952], [6.078, 2.837, 12.725], [5.055, 3.876, 18.276], [5.118, 2.568, 14.571], [2.179, 8.913, 16.144], [3.489, 7.732, 18.194]]}, "run_times": ["melt and quench of 2 cells with the learned potential PET-MAD, 64 runs (164 atoms): 2,116 to 5,305 s each on 4 vCPUs (AMD EPYC, Intel Xeon).", "r²SCAN relaxation, 128 runs (164 atoms): 418 to 20,547 s each on 16 vCPUs (AMD EPYC, Intel Xeon).", "HSE06 single point, 4 runs (164 atoms): 503 to 865 s each on 16 vCPUs (AMD EPYC, Intel Xeon)."]}